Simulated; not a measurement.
{"formula": "Pr5Ru2O12", "space_group": "C2/m", "property": "magnetic ground state among collinear orders", "method": {"name": "r²SCAN", "program": "our DFT code", "known_error": "On insulators without a U in our tests, it told rightly whether a magnet has a net moment or is an antiferromagnet in 124 of 135, missed measured ordered moments by 0.4 μB on average, and gave an order to 9 of 22 that really have none. Its competing phases and elements may have used one too. Put on one zero, their energies agreed within 0.13 meV per atom in nine of ten, but about one magnetic run in fifty ended in another state."}, "notes": ["The moments are spins alone, and a site's is that within a sphere whose radius is about 0.4 of its atom's shortest bond. That holds only a third to three quarters of a 4d or 5d ion's spin.", "A label such as O1 counts that element's sites, in the structure's order.", "Pr is calculated as trivalent, with its 4f electrons held in the core, so their moment and levels are left out. Its PAW file is pslibrary's, regenerated with an added f projector that was set by agreement with VASP.", "Pr's filled 4f level can really lie above the anions' bands, and narrow the gap greatly."], "caution": "Some of these results are doubtful; see the notes after them.", "structure": {"cell": {"a": 12.854, "b": 5.998, "c": 7.697, "beta": 107.4}, "sites": [["Pr", "2a", 0, 0, 0], ["Pr", "4i", 0.3068, 0, 0.1434], ["Pr", "4i", 0.3087, 0, 0.6664], ["Ru", "4h", 0, 0.2353, 0.5], ["O", "4i", 0.0009, 0, 0.6824], ["O", "4i", 0.5, 0, 0.3328], ["O", "8j", 0.1547, 0.2506, 0.0778], ["O", "8j", 0.1576, 0.2543, 0.5775]], "relaxed_in": "r²SCAN", "starting_structure": "a calculated one from the Materials Project"}, "values": {"magnetic_order_without_4f_moments": "antiferromagnetic", "kind_of_order_is_decided_in_this_method": true, "net_moment_without_4f_moments_μB_per_formula_unit": 0.0, "site_moments_without_4f_moments_μB": {"Ru": [1.34, -1.34], "O1": [0.16, -0.16], "O4": [0.16, -0.16]}, "list_of_orders": [{"order": "the ground state's order (spins opposed in none of the Ru–Ru pairs at 2.82 Å, all at 3.17 Å, half at 6.43 Å and all at 7.71 Å)", "energy_meV_per_magnetic_atom": -22}, {"order": "spins opposed in none of the Ru–Ru pairs at 2.82 Å, all at 3.17 Å, half at 6.43 Å and none at 7.71 Å", "energy_meV_per_magnetic_atom": -22}, {"order": "spins opposed in none of the Ru–Ru pairs at 2.82 Å, none at 3.17 Å, all at 6.43 Å and all at 7.71 Å", "energy_meV_per_magnetic_atom": -2.1}, {"order": "spins opposed in none of the Ru–Ru pairs at 2.82 Å, none at 3.17 Å, all at 6.43 Å and none at 7.71 Å", "energy_meV_per_magnetic_atom": -1.8}, {"order": "parallel spins", "energy_meV_per_magnetic_atom": 0}, {"order": "spins opposed in all of the Ru–Ru pairs at 2.82 Å, all at 3.17 Å, none at 6.43 Å and none at 7.71 Å", "energy_meV_per_magnetic_atom": 120}]}, "ground_state": {"method": "r²SCAN", "program": "our DFT code", "energy_above_hull_meV_per_atom": 0}, "notes_on_the_results": {"notes": ["By their coarse meshes of k-points, the list's energies can be several meV off.", "Spins are parallel out to 2.82 Å, and opposed in all of the Ru–Ru pairs at 3.18 Å. The spins form (1 1 −1) layers 2.2 to 2.5 Å apart, two up and two down.", "This is the lowest state found from 13 collinear starts. The list's distances and energies, per Ru, are from rougher runs with fewer k-points, on the structure relaxed from parallel spins. With the two compared states relaxed and with the full k-points, this state lies 23 meV per Ru below parallel spins. The list leaves out further states, from −0.6 up. In the list, the state at +120 is a metal.", "Without a U, the gap in r²SCAN of a compound with moments on an open d shell can be several times too narrow.", "The ground state leaves out spin–orbit coupling, which is strong on Ru, and can change or remove the moments, and with them the order and any gap."]}}